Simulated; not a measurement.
{"formula": "AuIn5Se8", "space_group": "F-43m", "property": "phonon spectrum", "method": {"name": "harmonic phonons by finite displacements in r²SCAN+rVV10", "program": "The DFT code for the forces and phonopy 4.13 for the interpolation, with our own scripts for the force constants and sums", "known_error": "In our tests on crystals that r²SCAN makes metals without moments, the entropy at 298 K was typically 2% from the measured one and at worst 13% too low (13 crystals), the highest optical frequency at Γ, without any longitudinal shift, typically 4% and at worst 14% (14), and the zone's boundary wasn't tested."}, "notes": ["The force constants are from frozen waves at 3 distinct wavevectors, on a superlattice that is at least 16 Å across. The softest waves were calculated again with more k-points.", "The electrons are smeared by 0.15 eV, which weakens any anomaly that comes from the Fermi surface.", "The sums over the modes are given whether or not the crystal survives to each temperature, and leave out anharmonicity, thermal expansion and the electrons' part.", "The k-points can move a metal's low modes far: in our tests a denser mesh raised one by half in one metal, and made a large imaginary one real in another.", "An instability that the Fermi surface causes between the calculated wavevectors could be missed, as could a weak one to a uniform strain.", "The Debye temperature is that of a Debye spectrum with the same mean frequency, and can lie far from the usual one, which rests on the sound waves.", "The dispersion's lines are in the reciprocal axes of the conventional cell, and run from Γ up to the wave that doubles the primitive cell. A point with * is interpolated, which is least sure for the lowest branches, and can make a real mode imaginary.", "The values leave out spin–orbit coupling."], "caution": "Some of these results are doubtful; see the notes after them.", "structure": {"cell": {"a": 11.337}, "sites": [["Au", "4a", 0, 0, 0], ["In", "4c", 0.25, 0.25, 0.25], ["In", "16e", 0.6309, 0.6309, 0.6309], ["Se", "16e", 0.3841, 0.3841, 0.3841], ["Se", "16e", 0.8693, 0.8693, 0.8693]], "relaxed_in": "r²SCAN+rVV10", "starting_structure": "a calculated one from the Alexandria database"}, "values": {"has_imaginary_modes": false, "highest_frequency_cm-1": 233, "optical_frequencies_at_gamma_cm-1": [34, 34, 34, 36, 36, 36, 58, 58, 71, 71, 71, 108, 108, 108, 114, 114, 128, 128, 128, 154, 154, 154, 157, 157, 157, 162, 165, 165, 165, 179, 179, 183, 183, 183, 207, 210, 210, 210, 233], "frequencies_at_zone_boundary_cm-1": {"L": [18, 18, 32, 36, 36, 40, 49, 49, 57, 57, 78, 93, 93, 98, 101, 108, 108, 118, 119, 119, 135, 135, 143, 149, 149, 152, 158, 158, 162, 162, 167, 170, 173, 173, 182, 182, 198, 204, 204, 218, 222, 228], "X": [21, 21, 40, 43, 43, 44, 58, 60, 60, 68, 85, 86, 88, 88, 105, 105, 110, 114, 114, 121, 134, 134, 147, 148, 148, 156, 156, 160, 166, 169, 169, 170, 171, 181, 181, 182, 187, 205, 205, 217, 221, 222]}, "dispersion_cm-1": {"(ζ, 0, 0)": {"ζ = 0": [0, 0, 0, 34, 34, 34, 36, 36, 36, 59, 59, 71, 71, 71, 108, 108, 108, 114, 114, 128, 128, 128, 154, 154, 154, 157, 157, 157, 162, 165, 165, 165, 179, 179, 183, 183, 183, 207, 210, 210, 210, 233], "ζ = 1/2*": [20, 20, 35, 35, 37, 41, 48, 48, 53, 58, 61, 78, 78, 82, 109, 114, 114, 114, 121, 127, 127, 131, 144, 150, 150, 158, 158, 160, 161, 166, 166, 167, 175, 176, 182, 182, 191, 209, 209, 210, 216, 230], "ζ = 1": [21, 21, 40, 43, 43, 44, 58, 60, 60, 68, 85, 86, 88, 88, 105, 105, 110, 114, 114, 121, 134, 134, 147, 148, 148, 156, 156, 160, 166, 169, 169, 170, 171, 181, 181, 182, 187, 205, 205, 217, 221, 222]}, "(ζ, ζ, 0)": {"ζ = 0": [0, 0, 0, 34, 34, 34, 36, 36, 36, 59, 59, 71, 71, 71, 108, 108, 108, 114, 114, 128, 128, 128, 154, 154, 154, 157, 157, 157, 162, 165, 165, 165, 179, 179, 183, 183, 183, 207, 210, 210, 210, 233], "ζ = 1/2*": [13, 28, 31, 36, 39, 45, 50, 52, 57, 61, 76, 80, 87, 90, 108, 111, 117, 119, 120, 122, 126, 133, 138, 148, 152, 156, 157, 162, 162, 164, 166, 171, 174, 174, 182, 184, 194, 203, 209, 215, 219, 227], "ζ = 1": [21, 21, 40, 43, 43, 44, 58, 60, 60, 68, 85, 86, 88, 88, 105, 105, 110, 114, 114, 121, 134, 134, 147, 148, 148, 156, 156, 160, 166, 169, 169, 170, 171, 181, 181, 182, 187, 205, 205, 217, 221, 222]}, "(ζ, ζ, ζ)": {"ζ = 0": [0, 0, 0, 34, 34, 34, 36, 36, 36, 59, 59, 71, 71, 71, 108, 108, 108, 114, 114, 128, 128, 128, 154, 154, 154, 157, 157, 157, 162, 165, 165, 165, 179, 179, 183, 183, 183, 207, 210, 210, 210, 233], "ζ = 1/4*": [14, 14, 33, 33, 33, 37, 45, 45, 56, 57, 57, 76, 80, 80, 111, 111, 112, 118, 118, 125, 129, 129, 149, 151, 151, 155, 159, 159, 161, 163, 163, 167, 176, 176, 182, 182, 192, 207, 207, 210, 218, 231], "ζ = 1/2": [18, 18, 32, 36, 36, 40, 49, 49, 57, 57, 78, 93, 93, 98, 101, 108, 108, 118, 119, 119, 135, 135, 143, 149, 149, 152, 158, 158, 162, 162, 167, 170, 173, 173, 182, 182, 198, 204, 204, 218, 222, 228]}}, "density_of_states": {"bin_width_cm-1": 20, "percent_of_modes": [2, 9, 11, 5, 7, 12, 9, 11, 16, 7, 9, 3]}, "mean_frequency_cm-1": 125, "mean_frequency_by_element_cm-1": {"Au": 49, "In": 110, "Se": 144}, "debye_temperature_of_the_mean_frequency_K": 240, "widest_gap_cm-1": 0, "zero_point_energy_meV_per_atom": 23.3, "vibrational_free_energy_meV_per_atom": {"50 K": 22, "100 K": 15, "200 K": -12, "298 K": -50, "600 K": -212, "1000 K": -486}, "vibrational_entropy_J_per_K_mol_atoms": {"50 K": 7.7, "100 K": 18.0, "200 K": 32.7, "298 K": 42.1, "600 K": 59.2, "1000 K": 71.9}, "isochoric_heat_capacity_J_per_K_mol_atoms": {"50 K": 10.7, "100 K": 18.7, "200 K": 23.0, "298 K": 24.0, "600 K": 24.7, "1000 K": 24.9}, "isochoric_specific_heat_at_298_K_J_per_g_K": 0.24, "mean_on_site_force_constant_N_per_m": {"Au": 45, "In": 104, "Se": 109}, "rms_displacement_along_one_axis_at_298_K_Å": {"Au": 0.208, "In": 0.142, "Se": 0.125}, "rms_displacement_along_one_axis_at_0_K_Å": {"Au": 0.051, "In": 0.045, "Se": 0.044}}, "ground_state": {"method": "r²SCAN+rVV10", "program": "dft", "energy_above_hull_meV_per_atom": 20, "magnetic_order": "none"}, "notes_on_the_results": {"notes": ["The zone's boundary is listed only where a wave doubles the cell. The softest mode there has 48% of its kinetic energy on Au, 28% on In and 23% on Se, and moves the atoms mostly across the wavevector. Au moves furthest.", "The spectrum has no gap wider than 6 cm⁻¹.", "It's calculated as a metal, without LO–TO splitting, so if the real crystal has a gap, the top of each band of modes may be too low.", "The remaining notes are on the crystal's structure and ground state.", "The ground state's bands, in r²SCAN+rVV10, touch or overlap only slightly, and that functional can close a real gap.", "Spin–orbit coupling takes the ground state's density of states at the Fermi level from 0.04 to 0.01 per eV per atom."]}, "run_times": {"this_property": ["r²SCAN+rVV10 single point (14 atoms, 128 k-points): 33 s on 4 vCPUs (Intel Xeon).", "r²SCAN+rVV10 single point, 43 runs: from 10 s (14 atoms, 8×8×8 k-mesh) to 4.5 min (28 atoms, 256 k-points) on 16 vCPUs, summing to 79 min.", "phonopy, phonon spectrum and thermal properties from given force constants (14 atoms): 2 s on 4 vCPUs (AMD EPYC).", "phonopy, phonon density of states from given force constants (14 atoms): 2 s on 4 vCPUs (AMD EPYC).", "phonopy, phonon dispersion from given force constants (14 atoms): 2 s on 4 vCPUs (AMD EPYC).", "Together these used 21 vCPU-hours."]}}